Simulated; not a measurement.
{"formula": "Ca2CuAg", "space_group": "P4/mmm", "property": "electric field gradients and quadrupole couplings", "method": {"name": "r²SCAN", "program": "dft", "known_error": "In our tests on 74 crystals, 83 quadrupole couplings of various elements lay typically 10% from the measured ones, and within 25% four times in five, though small ones can be far off."}, "notes": ["The gradients are for atoms at rest. Vzz is the tensor's principal value of largest size. A coupling is the size of eQVzz/h, for the isotope's tabulated quadrupole moment Q (Stone, IAEA, INDC(NDS)-0833, 2021)."], "caution": "Some of these results are doubtful; see the notes after them.", "structure": {"cell": {"a": 3.594, "c": 7.283}, "sites": [["Ca", "2g", 0, 0, 0.2381], ["Cu", "1c", 0.5, 0.5, 0], ["Ag", "1d", 0.5, 0.5, 0.5]], "relaxed_in": "r²SCAN", "starting_structure": "a calculated one from the Alexandria database"}, "values": {"sites": {"Ca": {"Vzz_1e21_V_per_m2": 0.01}, "Cu": {"Vzz_1e21_V_per_m2": 0.37, "asymmetry": 0.0, "Vzz_axis": "along c", "isotope": "63Cu", "quadrupole_coupling_size_MHz": 1.95, "highest_NQR_line_MHz": 0.974}, "Ag": {"Vzz_1e21_V_per_m2": -1.09, "asymmetry": 0.0}}}, "ground_state": {"method": "r²SCAN", "program": "dft", "energy_above_hull_meV_per_atom": 78, "magnetic_order": "none"}, "notes_on_the_results": {"notes": ["By Löwdin's projections, Cu's d orbitals hold 9.79 electrons, and dxy + dx²−y² − (dxz + dyz)/2 − dz² is 0.00, with z along the axis of Vzz. These counts move charge from anions to cations, so they compare only between sites with like neighbours, and to about 0.03 electron. A positive imbalance makes Vzz more positive, but uneven p orbitals, which aren't counted, often outweigh it.", "At Ca and Ag, a coarser mesh of k-points may change the gradient by up to a quarter, or by 0.04 × 10²¹ V/m² where it is small.", "At Ca the asymmetry comes out as 0.00, and 43Ca's coupling and highest NQR line as 0.014 and 0.003 MHz. Only Vzz is given as a value, and it shows only that the gradient is near zero, since in a metal so small a one may be mostly the k-mesh's noise.", "The remaining notes are on the crystal's structure and ground state.", "Another structure of this formula, one from the Materials Project in space group Amm2, lies 58 meV per atom below the crystal."]}, "run_times": {"this_property": ["r²SCAN single point with electric field gradients (4 atoms, 10,580 k-points): 8 s on 16 vCPUs (AMD EPYC).", "r²SCAN single point with electric field gradients (4 atoms, 4,096 k-points): 38 s on 4 vCPUs (Intel Xeon).", "r²SCAN single point (4 atoms, 2,250 k-points): 35 s on 4 vCPUs (Intel Xeon).", "Together these used 7.0 vCPU-minutes."]}}